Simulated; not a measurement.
{"formula": "YRhIr2B2", "space_group": "Cmmm", "property": "electric field gradients and quadrupole couplings", "method": {"name": "r²SCAN", "program": "dft", "known_error": "These runs use's own PAW data, which differ from the ground state's."}, "notes": ["The gradients are for atoms at rest. Vzz is the tensor's principal value of largest size. A coupling is the size of eQVzz/h, for the isotope's tabulated quadrupole moment Q (Stone, IAEA, INDC(NDS)-0833, 2021).", "Spin–orbit coupling is left out, which can move the gradients at and beside Ir. In our tests it moved some heavy elements' by next to nothing, and Bi's in Bi₂Se₃ by over half."], "caution": "Some of these results are doubtful; see the notes after them.", "structure": {"cell": {"a": 5.436, "b": 9.38, "c": 3.123}, "sites": [["Y", "2a", 0, 0, 0], ["Rh", "2c", 0.5, 0, 0.5], ["Ir", "4f", 0.25, 0.25, 0.5], ["B", "4i", 0, 0.3329, 0]], "relaxed_in": "r²SCAN", "starting_structure": "a calculated one, made by putting other elements into a structure from the Materials Project or the Crystallography Open Database and relaxing it with the learned potential PET-OMat"}, "values": {"sites": {"Y": {"Vzz_1e21_V_per_m2": 8.04, "asymmetry": 0.2}, "Rh": {"Vzz_1e21_V_per_m2": 4.79, "asymmetry": 0.59}, "Ir": {"Vzz_1e21_V_per_m2": 18.4, "asymmetry": 0.66, "Vzz_axis": "along c", "isotope": "191Ir", "quadrupole_coupling_size_MHz": 363, "highest_NQR_line_MHz": 194}, "B": {"Vzz_1e21_V_per_m2": -0.37, "asymmetry": 0.47, "isotope": "11B", "quadrupole_coupling_size_MHz": 0.362, "highest_NQR_line_MHz": 0.188}}}, "ground_state": {"method": "r²SCAN", "program": "dft", "energy_above_hull_meV_per_atom": 18, "magnetic_order": "none"}, "notes_on_the_results": {"notes": ["By Löwdin's projections in the DFT code, Ir's d orbitals hold 7.86 electrons, and dxy + dx²−y² − (dxz + dyz)/2 − dz² is +0.09, with z along the axis of Vzz. These counts move charge from anions to cations, so they compare only between sites with like neighbours, and to about 0.03 electron. A positive imbalance makes Vzz more positive, but uneven p orbitals, which aren't counted, often outweigh it.", "The gradient at Ir is less sure than the known error says.", "At Y, Rh and B, a coarser mesh of k-points may change the gradient by up to a quarter, or by 0.04 × 10²¹ V/m² where it is small."]}, "run_times": {"this_property": ["r²SCAN single point with electric field gradients (6 atoms, 4,860 k-points): 75 s on 4 vCPUs (Intel Xeon).", "r²SCAN single point with electric field gradients on a coarser k-mesh as a check (6 atoms, 2,448 k-points): 28 s on 4 vCPUs (Intel Xeon).", "r²SCAN single point (6 atoms, 1,080 k-points): 26 s on 4 vCPUs (AMD EPYC).", "Together these used 8.6 vCPU-minutes."]}}